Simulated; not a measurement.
{"formula": "CdBeS2", "space_group": "Pmc2_1", "property": "barrier to an ion's migration", "of": {"ion": "Be", "charge": 2, "mechanism": "vacancy", "path": "the easiest that leads in all three directions"}, "method": {"name": "r²SCAN in a supercell, on paths from nudged elastic bands in the learned potential PET-MAD", "program": "The DFT code, with UPET 0.3.1 and ASE 3.30 for the paths", "known_error": "For doubly charged ions in crystals without moments we have compared only four barriers with measurements, which plain r²SCAN missed by 0.1 to 0.3 eV, three of them too low; the highest of those barriers is about 2.7 eV."}, "notes": ["The barrier is the least energy, above the lowest form of one isolated vacancy, at which the hops that were found join into one network in three directions. The energy to make the vacancy, its binding to other defects, and zero-point motion are left out.", "The potential's own figures come from structures that the learned potential PET-MAD relaxed and DFT didn't. The potential was trained on r²SCAN, and has no notion of charge.", "The search follows a limited number of forms and hops, and can miss a lower path.", "Fixed settings of the search for hops, unless a run says otherwise: BFGS relaxes the defect's forms to 0.015 eV/Å or for 150 steps, whichever comes first. Each hop is first relaxed halfway along, in up to 5 of the roomiest ways past the atoms in between. Only hops that may bear on a barrier, and a few more, get a band, by one of those ways. Another way gets one only if its middle lies below that band's top, so a lower way can be missed. A band starts with 5 to 9 images between its ends, and has springs of 1 eV/Å² and the improved tangent. FIRE moves it to 0.3 eV/Å or for 25 steps, and then, with its top image climbing and looser limits for the others, to 0.04 eV/Å or for 80 steps. A band that passes a resting place is split there. A top image that hasn't settled is then moved on its own, by BFGS. A hop is given up if its ends relax to other places, if over 0.12 eV/Å is left on its top image, or if an atom jumps over 2.2 Å between images. In a larger cell BFGS relaxes each form and saddle to 0.01 eV/Å or for 110 steps, with a saddle kept from moving along its unstable mode, or along its band if none is found. It counts as lost there if its fastest atom's distance to one of its 4 nearest neighbours changes by over 0.3 Å. Any band still running 120 minutes into the search is stopped, and so is any relaxation at 180 minutes.", "Fixed settings of the denser bands in PET-MAD: up to 12 hops that still have no saddle, and may decide the easiest path or the barrier that was asked for, get such bands from two starts, and keep the lower. Those have 7 to 35 images between their ends, whatever number the run has set, and springs of 5 eV/Å². FIRE moves them whole for up to 250 steps, and only then do their top images climb, by BFGS. They are given up 220 minutes into the search, and in this potential the search's other two limits on time are 180 minutes longer than usual.", "Fixed settings of DFT's correction of a hop: it takes up to 10 quasi-Newton steps, which start from the potential's force constants and move no atom over 0.2 Å. They end once the next is predicted to change the energy by under 0.02 eV, or 0.06 after the last that is allowed, and that change is added. A saddle whose first forces reach 0.15 eV/Å (rms) is also tested by a step off it, if any step is left.", "The remaining notes are on the crystal's structure and ground state.", "The gap in r²SCAN is typically 20 to 30% too narrow, by our tests."], "caution": "Some of these results are doubtful; see the notes after them.", "structure": {"cell": {"a": 3.695, "b": 6.698, "c": 6.224}, "sites": [["Cd", "2a", 0, 0.1755, 0], ["Be", "2b", 0.5, 0.3453, 0.4942], ["S", "2a", 0, 0.193, 0.4058], ["S", "2b", 0.5, 0.3787, 0.8335]], "relaxed_in": "r²SCAN", "starting_structure": "a calculated one from the Alexandria database"}, "values": {"barrier_in_all_three_directions_by_its_own_sites_alone_eV": 4.21, "hops_calculated_in_DFT": [{"between": "two Be sites", "length_Å": 5.58, "direction": "in the bc plane", "saddle_above_the_lowest_form_eV": 4.21}], "neighbours_of_the_moving_ion": {"at_the_limiting_saddle": "2 S at 1.95 Å and 2 Cd at 2.57 to 2.85 Å", "nearest_other_atom_there": "S at 2.86 Å", "nearest_S_there_had_they_not_moved": "2.13 to 2.45 Å", "nearest_S_when_it_is_on_its_lattice_site": "4 at 2.10 to 2.18 Å"}, "by_the_learned_potential_alone": {"barrier_in_all_three_directions_by_its_own_sites_alone_without_size_correction_eV": 3.84, "energies_along_the_limiting_hop_without_size_correction_eV": [0.0, 0.41, 1.43, 3.08, 3.39, 3.52, 3.84, 2.83, 2.19, 1.01, 0.0], "limiting_hop_bows_by_Å": 0.8}}, "ground_state": {"method": "r²SCAN", "program": "dft", "energy_above_hull_meV_per_atom": 63, "magnetic_order": "none"}, "notes_on_the_results": {"notes": ["Only hops between Be's own sites were tried, and the limiting one is 5.58 Å long, while Cd, which has the same charge, lies 3.70 Å from them. A path by way of its sites may be lower, so this needn't be Be's real barrier. In three zinc-blende alloys, an ion's barrier by such long hops was 1.7 to 2.3 times that by short ones, at a composition where it had most of the sites.", "The supercell has 48 atoms and repeats every 9.1 Å, with the crystal's lattice held. The vacancy is made by removing Be²⁺, against a uniform background charge, so no polaron goes with it.", "The path also needs 2 other kinds of hop, with lower saddles, which this calculation left to the potential.", "The barrier isn't corrected for the strain between the defect and its periodic copies, which is often worth 0.1 eV. The potential's correction, from a cell of 288 atoms (17.4 Å), wasn't applied, since not every form and saddle could be followed into that cell. By a sum over point charges, the charge's interaction with its copies makes the barrier too high by about 4.8 eV divided by the static permittivity, which wasn't calculated.", "On the potential's vacancy and saddle, r²SCAN found forces of 0.24 eV/Å (rms). Relaxing them in r²SCAN moved atoms by up to 0.18 Å. That took 1 step for the vacancy and 3 steps for the saddle.", "Of 5 candidate hops, the potential has a finished band for each. With no correction for the cell's size, it has the limiting hop's top at 3.84 eV. The lowest hops that this calculation left to the potential are one of 3.70 Å along a, with its top at 1.55 eV; one of 3.74 Å in the bc plane, at 1.96 eV; one of 5.26 Å, at 2.13 eV.", "The easiest path, which crosses the crystal along a, takes 1.30 eV with a size correction, by a calculation that rests partly on structures which only the potential relaxed.", "The saddle that limits the potential's easiest path in the larger cell lies there at 1.35 eV, against 1.55 eV in the supercell, so the cell's size may matter more than usual. The potential's own barrier is rough, as any over 3 eV is, since a potential learns few cells that are so squeezed.", "In the supercell the potential has 1.55 eV for the saddle that limits its own easiest path, and on the same structures, with no atom moved, a second potential, PET-OMat, has 1.39 eV."]}, "run_times": {"this_property": ["The learned potential PET-MAD, relaxations and nudged elastic bands for a vacancy's hops, then single points of the smaller cell in PET-OMat (47 atoms, at least 5 paths, minima and saddles relaxed again with 287 atoms): 49 min on 16 vCPUs (AMD EPYC).", "The learned potential PET-MAD, finite-difference Hessian to precondition DFT's steps, 2 runs (47 atoms): 27 to 38 s each on 4 vCPUs (AMD EPYC).", "r²SCAN single point, 7 runs (47 atoms, 1 k-point, charged cell): 11 to 21 s each on 4 vCPUs, summing to 2.1 min.", "Together these used 13 vCPU-hours."]}}